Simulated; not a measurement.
{"formula": "K2UTe3O12", "space_group": "R-3m", "property": "band gap", "method": {"name": "HSE06, without phonons or spin–orbit coupling", "program": "dft", "known_error": "In our tests HSE06 left no gap in two magnets that are measured to have one of about 1 eV or more."}, "notes": ["The calculation keeps the crystal's symmetry, so it could miss a gap that needs orbitals or charges to order, or atoms to pair.", "The remaining notes are on the crystal's structure and ground state.", "A partly filled 5f shell has several states in r²SCAN, and a calculation can end in one that is up to 0.1 eV per atom above the lowest, with another gap and another ranking of the magnetic orders.", "The ground state's moments on uranium are the spins alone, without the orbital moments that spin–orbit coupling brings. The real moments on uranium, and their order, may be quite different, or they may vanish.", "r²SCAN can give a metal moments that are too large, or that the real one lacks, and can choose the wrong order."], "caution": "The crystal's structure or ground state is in some doubt; see the notes after the results.", "structure": {"cell": {"a": 7.329, "c": 18.93}, "sites": [["K", "6c", 0, 0, 0.3939], ["U", "3a", 0, 0, 0], ["Te", "9d", 0.5, 0, 0.5], ["O", "18h", 0.1315, 0.8685, 0.184], ["O", "18h", 0.1366, 0.8634, 0.9333]], "relaxed_in": "r²SCAN", "starting_structure": "a calculated one from the Alexandria database"}, "values": {"band_gap_eV": 0.0}, "ground_state": {"method": "r²SCAN", "program": "dft", "energy_above_hull_meV_per_atom": 42, "band_gap_eV": 0.0, "band_gap_with_spin_orbit_eV": 0.0, "magnetic_order": "antiferromagnetic", "kind_of_order_is_decided_in_this_method": false}, "notes_on_the_results": {"notes": ["The remaining notes are on the crystal's structure and ground state.", "The magnetic order is undecided, since the lowest states are too close to rank with confidence.", "The ground state's Fermi level lies about 0.8 eV above a gap of about 1.8 eV, with 4 electrons between them for every 36 atoms. r²SCAN puts the filled 5f levels of uranium too high and the empty ones too low, which can close a gap. Such salts are usually insulators, so the real crystal may well have a gap."]}, "run_times": {"this_property": ["HSE06 single point with band energies, 2 runs (36 atoms, 30 k-points, bands at 5 k-points, spin-polarised): 16 to 22 min each on 32 vCPUs (Intel Xeon).", "PBEsol+U single point, 3 runs (36 atoms, 4 k-points, spin-polarised): 33 to 46 s each on 4 vCPUs (Intel Xeon), summing to 2.1 min.", "PBEsol+U search for the lowest filling of the orbitals (36 atoms, 4 k-points, spin-polarised, light settings): 42 s on 4 vCPUs (Intel Xeon).", "Together these used 20 vCPU-hours."]}}